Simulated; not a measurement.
{"formula": "CaAuZn2", "space_group": "Cmcm", "property": "electric field gradients and quadrupole couplings", "method": {"name": "r²SCAN", "program": "dft", "known_error": "These runs use's own PAW data, which differ from the ground state's."}, "notes": ["The gradients are for atoms at rest. Vzz is the tensor's principal value of largest size. A coupling is the size of eQVzz/h, for the isotope's tabulated quadrupole moment Q (Stone, IAEA, INDC(NDS)-0833, 2021). A site's number counts its element's sites in the structure's order.", "Spin–orbit coupling is left out, which can move the gradients at and beside Au. In our tests it moved some heavy elements' by next to nothing, and Bi's in Bi₂Se₃ by over half."], "caution": "Some of these results are doubtful; see the notes after them.", "values": {"sites": {"Ca1": {"Vzz_1e21_V_per_m2": 2.15, "asymmetry": 0.89, "isotope": "43Ca", "quadrupole_coupling_size_MHz": 2.12, "highest_NQR_line_MHz": 0.416}, "Ca2": {"Vzz_1e21_V_per_m2": -1.47, "asymmetry": 0.91, "isotope": "43Ca", "quadrupole_coupling_size_MHz": 1.45, "highest_NQR_line_MHz": 0.283}, "Au": {"Vzz_1e21_V_per_m2": -14.6, "asymmetry": 0.34, "Vzz_axis": "at 57° to its shortest bond (to Zn)", "isotope": "197Au", "quadrupole_coupling_size_MHz": 193, "highest_NQR_line_MHz": 98.6}, "Zn1": {"Vzz_1e21_V_per_m2": 5.01, "asymmetry": 0.29, "isotope": "67Zn", "quadrupole_coupling_size_MHz": 14.8, "highest_NQR_line_MHz": 4.36}, "Zn2": {"Vzz_1e21_V_per_m2": 7.69, "asymmetry": 0.07, "isotope": "67Zn", "quadrupole_coupling_size_MHz": 22.7, "highest_NQR_line_MHz": 6.79}, "Zn3": {"Vzz_1e21_V_per_m2": 2.9, "asymmetry": 0.0, "isotope": "67Zn", "quadrupole_coupling_size_MHz": 8.56, "highest_NQR_line_MHz": 2.57}}}, "structure": {"cell": {"a": 4.26, "b": 16.166, "c": 9.39}, "sites": [["Ca", "4a", 0, 0, 0], ["Ca", "4c", 0, 0.1958, 0.25], ["Au", "8f", 0, 0.3535, 0.5243], ["Zn", "4c", 0, 0.3979, 0.25], ["Zn", "4c", 0, 0.5533, 0.25], ["Zn", "8f", 0, 0.1902, 0.6133]], "relaxed_in": "r²SCAN", "starting_structure": "a calculated one from the Alexandria database"}, "ground_state": {"method": "r²SCAN", "program": "dft", "energy_above_hull_meV_per_atom": 50, "magnetic_order": "none"}, "notes_on_the_results": {"notes": ["By Löwdin's projections in the DFT code, Au's d orbitals hold 9.74 electrons, and dxy + dx²−y² − (dxz + dyz)/2 − dz² is +0.01, with z along the axis of Vzz. These counts move charge from anions to cations, so they compare only between sites with like neighbours, and to about 0.03 electron. A positive imbalance makes Vzz more positive, but uneven p orbitals, which aren't counted, often outweigh it.", "The gradient at Au is less sure than the known error says. Those of linear gold(I) were 11 to 38% too small, and those of square-planar gold(III) up to 1.9 mm/s off, most of all where the measured one is near zero.", "At Ca1, Ca2, Zn1, Zn2 and Zn3, a coarser mesh of k-points may change the gradient by up to a quarter, or by 0.04 × 10²¹ V/m² where it is small.", "Where the asymmetry is near 1, Vzz's sign and axis say little."]}, "run_times": {"this_property": ["r²SCAN single point with electric field gradients (16 atoms, 600 k-points): 61 s on 4 vCPUs (Intel Xeon).", "r²SCAN single point with electric field gradients on a coarser k-mesh as a check (16 atoms, 270 k-points): 67 s on 4 vCPUs (Intel Xeon).", "r²SCAN single point (16 atoms, 270 k-points): 30 s on 16 vCPUs (Intel Xeon).", "Together these used 17 vCPU-minutes."]}}